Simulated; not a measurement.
{"material": "amorphous SiO₂/largely crystalline HfO₂ with an oxide layer of 75% Zr and 25% Gd", "family": "dipole layers between amorphous silica and largely crystalline hafnia", "design": {"dopant": "Gd", "codopant": "Zr", "share": 75}, "added_cations_1e14_per_cm2": {"Gd": 1.81, "Zr": 5.44}, "method": "Learned potentials made this structure. NEP89 quenched the two films, and PET-MAD relaxed them, and then, with every mass set to 25 u, melted the middle of the stack at 5000 K, held it at 3200 K for 4.5 ps, cooled it to 1400 K in 9 ps and then to 100 K, and relaxed it. r²SCAN in VASP at 420 eV (PAW, Γ point, dipole correction) then relaxed it for up to 12 steps, towards 0.12 eV/Å. Atoms tagged 0 stayed where the potentials put them, and those tagged 2 moved as one body. A threshold shift is the vacuum step of a blank, which is the same stack with a layer of HfO₂, less this stack's. The learned potential is poor for open 4f shells, so it melted Y in place of Gd, and only the DFT relaxation tells the two apart. There Gd is trivalent, with its 4f electrons held in the core, so their levels are left out of the gap. Our DFT code has no PAW file of Eu, Gd or Yb with 4f in the core, so VASP calculated these cells. The undoped ones are our DFT code's.", "check_against_measurements": "This method missed its check: for six elements, differences between mean shifts were 0.32 V off, where 0.25 was allowed and predicting no change gives 0.44. That supports a large change's direction, and not its size. The other quantities are unchecked. Measured with Gd alone, in other stacks: about −0.35 V from a cap of unknown dose, though +0.11 V without the gate's silicon overlayer (Caraveo-Frescas et al., Applied Physics Letters, 2012). No measured shift was compared for Zr.", "limits": "There is no silicon channel, gate metal or fixed charge, and the layer was put at the interface by hand. The potentials have no explicit long-range electrostatics. PET-MAD's energies favour large dipoles more than r²SCAN's do, so it probably exaggerates differences between layers. The slab's free faces can set its gap. The melt's height is fixed by an assumed volume for each oxide, which the added thickness mostly repeats.", "note": "This is one small glass. Its step scatters from glass to glass by 0.6 to 1.2 V, depending on the layer, so only the mean of many is a prediction. A state's shares are of its weight inside VASP's PAW spheres, and another division would give other shares.", "zero_of_the_shifts": "The blank only adds HfO₂ to HfO₂, which should shift nothing, yet its vacuum step lies 0.26 ± 0.05 V from that of the stack with no layer, for an unknown cause. So the zero of these shifts is unsure by about that much, and those from the blank were mostly more negative than the measured ones. This layer's mean shift is negative from the blank and positive from the stack with no layer, so the calculation doesn't show which way it moves a threshold.", "threshold_shift_of_all_cells_V": {"mean": -0.094, "standard_error": 0.072, "cells": 128, "mean_from_the_stack_with_no_layer": 0.171}, "r2SCAN": {"vacuum_step_hafnia_less_silica_eV": -1.905, "slab_gap_eV": 4.106, "highest_filled_state_shares": {"O": 0.89, "Si": 0.0, "Hf": 0.1, "Zr": 0.01, "Gd": 0.01}, "lowest_empty_state_shares": {"O": 0.13, "Si": 0.0, "Hf": 0.85, "Zr": 0.02, "Gd": 0.0}, "threshold_shift_V": 0.08, "largest_force_left_eV_per_angstrom": 0.358, "dopants": {"Gd": {"effective_coordination_number": 5.49, "oxygen_bond_angstrom": 2.284, "share_of_its_oxygens_on_Si": 0.25, "share_of_its_oxygens_on_Hf": 0.75}, "Zr": {"effective_coordination_number": 4.94, "oxygen_bond_angstrom": 2.044, "share_of_its_oxygens_on_Si": 0.35, "share_of_its_oxygens_on_Hf": 0.58}}, "Si_O_Si_bridges": 42, "oxygens_on_one_Si": 12, "O_O_bonds": 0}, "structure_from_the_learned_potentials": {"cell_angstrom": [10.5, 10.5, 29.0], "elements": "O Si O O O O O O Si Si O O O Si O O O Si O O Si O O O Si Si O Si Si Si Si O O O O O O Si Si O Si O Si O O O O O Si Si O O O Si O O O Si O O Si O Si O O Si Si O O O O O Hf O O O Hf O O O O O O O O O Hf O Hf O O O O O O O Hf O O O O O Hf O Hf O O O Hf O Hf Hf Hf O O O Hf O Hf Hf O O O Hf Hf O Hf O Hf O O Hf O O O Hf O Hf Hf Hf O Hf O O Zr O O Zr O Gd O O O O Zr O O Zr Zr O O O O Zr O Gd O", "tags": "11000011000111110101000110110001100010001001010111000100100101010110100021211122221122221212212211122111121222221212111121122122212211111212211111111111111111111111111", "positions_angstrom": [[6.667, 3.462, 17.161], [0.771, 1.148, 9.24], [7.84, 9.416, 5.622], [8.157, 5.403, 7.411], [1.144, 0.239, 5.869], [3.814, 4.537, 5.609], [8.456, 8.934, 12.567], [7.013, 0.786, 9.531], [5.002, 1.686, 6.144], [2.759, 5.348, 6.572], [5.724, 2.92, 5.398], [3.056, 2.185, 11.207], [1.461, 0.06, 10.28], [1.486, 10.331, 11.9], [7.483, 6.39, 11.269], [6.432, 8.554, 10.073], [7.448, 3.324, 8.92], [8.89, 5.569, 11.325], [1.737, 1.59, 7.991], [0.636, 2.486, 10.2], [8.158, 5.497, 5.784], [0.932, 2.723, 5.671], [3.029, 6.828, 5.99], [9.214, 5.05, 9.792], [9.719, 8.36, 11.735], [9.995, 9.21, 8.674], [9.66, 8.656, 10.142], [7.075, 4.304, 15.811], [6.322, 9.556, 6.188], [4.019, 7.942, 6.606], [8.679, 4.283, 8.462], [5.361, 5.959, 9.937], [9.955, 6.741, 11.855], [1.177, 5.092, 6.471], [6.14, 9.698, 7.806], [0.122, 8.522, 5.626], [7.142, 7.74, 14.491], [4.744, 5.787, 8.468], [5.435, 4.437, 5.853], [9.903, 0.354, 8.724], [6.122, 7.131, 10.838], [5.652, 0.36, 5.528], [0.051, 3.935, 6.248], [5.206, 7.555, 12.084], [9.838, 3.474, 7.643], [5.269, 2.688, 10.104], [8.956, 8.503, 7.662], [2.943, 9.948, 12.46], [1.536, 2.559, 11.577], [6.339, 2.187, 9.002], [4.578, 7.365, 8.042], [5.369, 8.294, 5.774], [9.338, 4.465, 5.295], [7.982, 9.042, 14.145], [8.583, 6.984, 5.384], [2.973, 9.179, 6.515], [0.008, 4.467, 14.895], [1.333, 9.26, 6.472], [5.412, 1.902, 7.689], [1.252, 3.829, 12.546], [9.041, 8.372, 6.04], [4.649, 0.1, 10.092], [1.845, 1.586, 6.371], [9.317, 9.247, 15.084], [5.596, 4.886, 7.415], [4.52, 1.525, 10.956], [6.034, 9.97, 9.399], [3.397, 1.702, 5.961], [0.507, 9.136, 12.346], [3.217, 5.222, 8.155], [0.969, 8.95, 8.029], [6.674, 5.241, 5.154], [6.391, 7.681, 23.42], [9.156, 0.69, 18.159], [10.347, 5.943, 23.793], [2.241, 7.679, 17.05], [7.746, 9.528, 18.422], [9.212, 2.459, 20.209], [2.289, 9.439, 23.84], [5.094, 9.43, 23.789], [2.608, 4.184, 22.016], [10.388, 4.194, 21.83], [3.835, 9.567, 20.163], [6.464, 5.563, 19.816], [2.29, 5.933, 23.834], [7.864, 0.684, 22.029], [6.39, 0.682, 23.416], [7.536, 9.435, 23.846], [10.481, 4.084, 19.594], [10.394, 0.686, 21.833], [7.283, 7.573, 18.438], [10.34, 2.446, 23.784], [2.613, 0.684, 22.025], [1.906, 7.394, 19.535], [5.144, 7.676, 21.831], [7.866, 7.689, 22.035], [2.798, 9.169, 18.382], [3.896, 5.825, 20.147], [6.552, 0.795, 18.026], [5.137, 4.18, 21.823], [2.284, 2.438, 23.835], [2.596, 7.049, 13.298], [5.113, 0.692, 19.657], [9.192, 9.391, 20.133], [4.172, 3.612, 16.039], [10.396, 7.7, 21.84], [2.699, 2.326, 16.259], [7.86, 4.19, 22.023], [3.728, 5.933, 22.306], [7.531, 2.435, 23.835], [8.978, 5.939, 22.319], [1.14, 4.187, 23.413], [1.531, 5.488, 13.951], [5.143, 0.677, 21.828], [9.688, 5.939, 20.085], [5.093, 5.926, 23.785], [5.755, 7.416, 19.763], [7.929, 5.61, 16.22], [10.497, 7.767, 19.702], [2.879, 6.135, 18.308], [5.089, 2.434, 23.782], [4.124, 4.472, 17.883], [1.147, 9.733, 19.401], [1.146, 7.689, 23.423], [1.14, 0.688, 23.418], [1.173, 5.042, 18.246], [3.729, 9.434, 22.312], [7.536, 5.932, 23.844], [8.973, 2.439, 22.31], [9.96, 7.863, 17.684], [10.346, 9.447, 23.804], [3.724, 2.434, 22.305], [6.469, 2.53, 19.844], [4.514, 7.565, 18.173], [2.92, 4.83, 15.124], [1.02, 1.635, 16.802], [9.278, 3.876, 18.034], [6.386, 4.183, 23.411], [10.41, 0.703, 19.757], [8.982, 9.439, 22.324], [2.614, 7.686, 22.028], [5.142, 4.121, 19.718], [3.958, 2.362, 20.168], [0.927, 2.206, 18.835], [7.851, 2.403, 18.438], [5.316, 1.933, 15.302], [0.985, 1.3, 12.52], [5.367, 0.043, 16.15], [4.117, 0.129, 17.822], [6.287, 7.174, 16.316], [4.468, 9.04, 15.157], [6.959, 10.37, 14.352], [10.279, 1.872, 15.362], [0.558, 6.894, 15.125], [3.923, 8.422, 13.28], [5.296, 1.402, 12.355], [8.986, 4.378, 12.369], [9.757, 2.96, 13.676], [6.763, 1.714, 13.625], [6.805, 9.271, 16.664], [5.65, 4.952, 15.347], [6.41, 9.505, 19.89], [8.506, 1.656, 12.833], [0.416, 8.604, 16.073], [7.757, 3.321, 14.708], [10.014, 5.556, 16.672], [1.499, 10.203, 16.823]]}, "structure_after_r2SCAN": {"cell_angstrom": [10.5, 10.5, 29.0], "elements": "O Si O O O O O O Si Si O O O Si O O O Si O O Si O O O Si Si O Si Si Si Si O O O O O O Si Si O Si O Si O O O O O Si Si O O O Si O O O Si O O Si O Si O O Si Si O O O O O Hf O O O Hf O O O O O O O O O Hf O Hf O O O O O O O Hf O O O O O Hf O Hf O O O Hf O Hf Hf Hf O O O Hf O Hf Hf O O O Hf Hf O Hf O Hf O O Hf O O O Hf O Hf Hf Hf O Hf O O Zr O O Zr O Gd O O O O Zr O O Zr Zr O O O O Zr O Gd O", "tags": "11000011000111110101000110110001100010001001010111000100100101010110100021211122221122221212212211122111121222221212111121122122212211111212211111111111111111111111111", "positions_angstrom": [[6.444, 2.748, 17.043], [0.775, 1.125, 9.234], [7.84, 9.416, 5.622], [8.157, 5.403, 7.411], [1.144, 0.239, 5.869], [3.814, 4.537, 5.609], [8.344, 8.642, 12.417], [7.015, 0.74, 9.541], [5.002, 1.686, 6.144], [2.759, 5.348, 6.572], [5.724, 2.92, 5.398], [3.043, 2.035, 11.151], [1.429, -0.006, 10.269], [1.416, 10.208, 11.88], [7.47, 6.202, 11.282], [6.464, 8.474, 10.077], [7.448, 3.324, 8.92], [8.894, 5.388, 11.358], [1.737, 1.59, 7.991], [0.629, 2.439, 10.214], [8.158, 5.497, 5.784], [0.932, 2.723, 5.671], [3.029, 6.828, 5.99], [9.244, 4.966, 9.807], [9.691, 8.182, 11.662], [9.995, 9.21, 8.674], [9.675, 8.57, 10.1], [6.88, 3.584, 15.697], [6.322, 9.556, 6.188], [4.019, 7.942, 6.606], [8.679, 4.283, 8.462], [5.372, 5.899, 9.921], [9.951, 6.584, 11.8], [1.177, 5.092, 6.471], [6.14, 9.698, 7.806], [0.122, 8.522, 5.626], [7.09, 7.055, 14.171], [4.744, 5.787, 8.468], [5.435, 4.437, 5.853], [9.903, 0.354, 8.724], [6.163, 7.028, 10.828], [5.652, 0.36, 5.528], [0.051, 3.935, 6.248], [5.151, 7.418, 12.022], [9.838, 3.474, 7.643], [5.284, 2.608, 10.121], [8.956, 8.503, 7.662], [2.837, 9.731, 12.461], [1.56, 2.468, 11.56], [6.358, 2.157, 8.998], [4.578, 7.365, 8.042], [5.369, 8.294, 5.774], [9.338, 4.465, 5.295], [7.814, 8.457, 13.969], [8.583, 6.984, 5.384], [2.973, 9.179, 6.515], [0.044, 3.782, 14.94], [1.333, 9.26, 6.472], [5.412, 1.902, 7.689], [1.397, 3.71, 12.555], [9.041, 8.372, 6.04], [4.634, 0.0, 10.019], [1.845, 1.586, 6.371], [9.101, 8.699, 14.944], [5.596, 4.886, 7.415], [4.506, 1.41, 10.888], [6.059, 9.898, 9.398], [3.397, 1.702, 5.961], [0.404, 9.036, 12.328], [3.217, 5.222, 8.155], [0.969, 8.95, 8.029], [6.674, 5.241, 5.154], [6.213, 6.793, 23.101], [8.974, -0.187, 17.887], [10.169, 5.054, 23.474], [1.898, 6.964, 16.743], [7.619, 8.578, 18.141], [9.06, 1.569, 19.909], [2.111, 8.551, 23.522], [4.916, 8.542, 23.471], [2.43, 3.295, 21.698], [10.21, 3.306, 21.511], [3.7, 8.637, 19.858], [6.283, 4.773, 19.615], [2.112, 5.045, 23.515], [7.686, -0.204, 21.71], [6.212, -0.206, 23.098], [7.358, 8.547, 23.527], [10.322, 3.217, 19.302], [10.217, -0.203, 21.514], [6.96, 6.701, 18.07], [10.162, 1.558, 23.465], [2.436, -0.204, 21.706], [1.76, 6.503, 19.139], [4.967, 6.787, 21.512], [7.688, 6.8, 21.716], [2.638, 8.333, 18.08], [3.722, 4.982, 19.794], [6.384, -0.036, 17.777], [4.959, 3.292, 21.505], [2.106, 1.55, 23.516], [2.505, 6.556, 13.336], [4.965, -0.179, 19.385], [9.036, 8.538, 19.868], [4.027, 2.892, 15.877], [10.218, 6.812, 21.522], [2.496, 1.677, 15.726], [7.682, 3.302, 21.704], [3.55, 5.044, 21.988], [7.353, 1.547, 23.516], [8.8, 5.05, 22.0], [0.962, 3.299, 23.094], [1.502, 5.022, 14.132], [4.965, -0.211, 21.51], [9.55, 5.097, 19.724], [4.915, 5.038, 23.466], [5.469, 6.577, 19.429], [7.654, 4.931, 16.058], [10.398, 6.942, 19.454], [2.703, 5.262, 17.838], [4.911, 1.545, 23.463], [3.932, 3.512, 17.726], [1.009, 8.857, 19.168], [0.968, 6.8, 23.104], [0.963, -0.201, 23.099], [1.001, 4.168, 17.996], [3.552, 8.546, 21.993], [7.358, 5.043, 23.525], [8.796, 1.551, 21.991], [9.629, 7.248, 17.519], [10.168, 8.558, 23.485], [3.546, 1.546, 21.986], [6.338, 1.658, 19.62], [4.243, 6.741, 17.797], [2.787, 4.552, 15.603], [0.885, 0.994, 16.474], [9.091, 3.027, 17.768], [6.208, 3.294, 23.093], [10.257, -0.166, 19.437], [8.804, 8.55, 22.005], [2.436, 6.798, 21.709], [5.044, 3.279, 19.45], [3.823, 1.484, 19.881], [0.759, 1.369, 18.533], [7.693, 1.536, 18.193], [5.232, 1.243, 15.196], [0.95, 1.203, 12.494], [5.296, -0.639, 15.981], [3.941, -0.662, 17.582], [5.981, 6.502, 15.902], [4.351, 8.315, 15.031], [6.745, 9.741, 14.158], [10.082, 1.17, 15.099], [0.155, 6.291, 14.908], [3.702, 8.051, 13.15], [5.204, 1.185, 12.311], [9.034, 4.134, 12.36], [9.644, 2.491, 13.565], [6.712, 1.135, 13.523], [6.721, 8.516, 16.369], [5.467, 4.115, 15.065], [6.249, 8.613, 19.582], [8.42, 1.23, 12.628], [0.158, 7.991, 15.906], [7.703, 2.655, 14.656], [9.729, 4.924, 16.589], [1.324, 9.559, 16.596]]}, "run_times": ["melt and quench of 2 cells with the learned potential PET-MAD, 64 runs (167 atoms): 2,199 to 8,080 s each on 4 vCPUs (AMD EPYC, Intel Xeon).", "r²SCAN relaxation in VASP, 128 runs (167 atoms): 835 to 5,429 s each on 16 vCPUs (AMD EPYC, Intel Xeon).", "HSE06 single point in VASP, 4 runs (167 atoms): 1,705 to 3,071 s each on 16 vCPUs (AMD EPYC, Intel Xeon)."]}